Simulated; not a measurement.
{"formula": "Rb5Li6B11O22", "space_group": "C2", "property": "the gap and the moments in a hybrid functional", "method": {"name": "a hybrid functional, starting from the crystal as relaxed in r²SCAN", "program": "dft", "settings": {"hybrid": "PBE0"}, "run_in": "PBE0", "as_run": ["The DFT code calculated the crystal as relaxed in r²SCAN, with no atom moved, in PBE0, which has 25% exact exchange at every range, with the rest of exchange and correlation from PBE."], "in_general": "Bands and any moments are made self-consistent in the hybrid from the ground state's magnetic order, with atoms held and without spin–orbit coupling. The less a crystal screens, the more exact exchange it needs. In our tests against 125 nonmagnetic solids' measured gaps, HSE06 was mostly nearer where PBE0 gave under 5 eV, which averaged 0.5 too wide. PBE0 was nearer above. Beyond 6.5 eV both fell short. The DFT code gives the levels and the moments, and our own scripts find the band edges among them."}, "notes": ["The DFT code calculated the crystal as relaxed in r²SCAN, with no atom moved, in PBE0, which has 25% exact exchange at every range, with the rest of exchange and correlation from PBE."], "values": {"band_gap_by_PBE0_in_eV": 6.85}, "structure": {"cell": {"a": 11.636, "b": 7.111, "c": 13.756, "beta": 106.98}, "sites": [["Rb", "2a", 0, 0, 0], ["Rb", "4c", 0.1795, 0.145, 0.7873], ["Rb", "4c", 0.2019, 0.3383, 0.4112], ["Li", "4c", 0.0805, 0.5249, 0.5946], ["Li", "4c", 0.2084, 0.3115, 0.046], ["Li", "4c", 0.2254, 0.6758, 0.7678], ["B", "2b", 0, 0.1488, 0.5], ["B", "4c", 0.0053, 0.8547, 0.4093], ["B", "4c", 0.0127, 0.7161, 0.7654], ["B", "4c", 0.0485, 0.4173, 0.164], ["B", "4c", 0.1457, 0.5602, 0.9257], ["B", "4c", 0.1572, 0.9091, 0.3162], ["O", "2b", 0, 0.3376, 0.5], ["O", "2b", 0, 0.7477, 0.5], ["O", "4c", 0.0462, 0.0453, 0.5892], ["O", "4c", 0.0517, 0.5333, 0.2454], ["O", "4c", 0.0629, 0.4119, 0.9144], ["O", "4c", 0.0633, 0.75, 0.6813], ["O", "4c", 0.07, 0.8637, 0.2253], ["O", "4c", 0.1181, 0.7105, 0.8587], ["O", "4c", 0.1305, 0.8771, 0.4067], ["O", "4c", 0.1408, 0.3125, 0.1587], ["O", "4c", 0.2362, 0.4805, 0.6831], ["O", "4c", 0.2504, 0.0558, 0.0012]], "relaxed_in": "r²SCAN", "starting_structure": "a measured one from the Crystallography Open Database"}, "notes_on_the_results": {"notes": ["Band gap (PBE0): 6.85 eV, indirect, from a point near k = (0, 0.67, 0) to Γ. The least direct gap is 7.01 eV, at Γ. r²SCAN's own gap is 4.99 eV, and its least direct gap is 5.13 eV. Here k is in the reciprocal axes of the conventional cell."]}, "run_times": {"this_calculation": ["PBE0 single point with band energies (44 atoms, 15 k-points, bands at 6 k-points): 84 s on 16 vCPUs (AMD EPYC)."]}}